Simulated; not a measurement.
{"formula": "TiNb2S6", "space_group": "C2/m", "property": "optical response and colour of a metal", "method": {"name": "r²SCAN+rVV10", "program": "dft", "known_error": "In our tests on 21 metals, its reflectance near 633 nm missed the measured one by 4 percentage points in the median, but by 19 to 28 in copper, TiN and AuAl₂, and in an earlier test by 38 in VN."}, "notes": ["The spectrum is that of independent particles, without local fields or spin–orbit coupling. The free electrons' damping isn't calculated, but taken as 0.1 eV. The transitions between bands are smeared by 0.1 eV, and their lifetimes, which would smooth peaks and dips, are left out.", "A reflectance is a flat surface's at normal incidence, and the colour is that of its mirror reflection in daylight. They and ε are means over polarisations. The film is free-standing and has that mean ε, and the sunlight is AM1.5G. The sphere is far smaller than the wavelength, and a value for a range is a mean over photon energy. The dip is the lowest clear local minimum from 390 to 750 nm, and its place is only rough.", "Local fields would change ε most for light polarised perpendicular to its layers.", "The lowest plasmon is taken as the first energy at which ε₁ rises through zero with an ε₂ under 2, or under 5 if that zero is sharp. The strongest peak of energy loss can lie far higher. Over 8 eV ε₁ often grazes zero, so the plasmon can be many eV wide, and another zero could have counted. Its energy hasn't been tested against measurement."], "structure": {"cell": {"a": 13.116, "b": 3.378, "c": 8.285, "beta": 108.32}, "sites": [["Ti", "2a", 0, 0, 0], ["Nb", "4i", 0.3321, 0, 0.6669], ["S", "4i", 0.0259, 0, 0.3042], ["S", "4i", 0.3101, 0, 0.3587], ["S", "4i", 0.3631, 0, 0.9756]], "relaxed_in": "r²SCAN+rVV10", "starting_structure": "a calculated one from the Alexandria database"}, "values": {"unscreened_plasma_energy_of_free_electrons_eV": 3.66, "least_unscreened_plasma_energy_over_polarisations_eV": 1.47, "polarisation_of_plasmon_and_onset": "in the direction in which the crystal conducts best", "lowest_plasmon_eV": 8.35, "interband_onset_eV": null, "reflectance_percent": {"450 nm": 22, "550 nm": 38, "633 nm": 42, "650 nm": 42}, "permittivity_at_633_nm": {"ε1": 0.91, "ε2": 9.8}, "dip_in_reflectance": {"wavelength_nm": 410, "reflectance_percent": 20}, "interband_ε2": {"0.5 eV": 6.5, "0.75 eV": 5.9, "1 eV": 8.9, "1.25 eV": 10, "1.5 eV": 12, "2 eV": 9.1, "3 eV": 3.3, "5 eV": 10}, "colour_CIELAB": {"L*": 68, "a*": -1, "b*": 20, "C*": 20}, "sunlight_absorbed_by_an_opaque_piece_percent": 60, "daylight_through_a_10_nm_film_percent": 52, "width_of_hyperbolic_range_eV": 0.27, "absorption_of_a_small_sphere_in_water_um2_per_um3": {"400 to 700 nm": 19, "700 to 1350 nm": 7.6}, "mean_interband_ε2_from_800_to_2500_nm": 8.5}, "ground_state": {"method": "r²SCAN+rVV10", "program": "dft", "energy_above_hull_meV_per_atom": 32, "magnetic_order": "none"}, "notes_on_the_results": {"notes": ["The free electrons' plasma energy is 3.66 eV (4.6 along b, 4.2 at 45° from c and 1.5 at 26° from a). The plasmon is given for light polarised in the direction in which the crystal conducts best. That polarisation's ε₁ first rises through zero at 1.26 eV, but with an ε₂ of 13 that is too damped to count as a plasmon. The lowest zero that is sharp, or has little loss, is the plasmon at 8.35 eV.", "Up to 8 eV, the mean ε₂ of the transitions between bands has local peaks of 12 at 1.6 eV and 11 at 5.6 eV. For light polarised in the direction in which the crystal conducts best, the ε₂ of the transitions between bands is already over 1 at 0.3 eV, the lowest energy that is looked at, so no onset is given. A clear window, in which it stays under 1 just above the plasmon, is looked for only where the plasmon lies under 5 eV.", "At 633 nm, by axis, ε is −3.4 + 13i at 45° from c, −1.2 + 12i along b and 7.4 + 4.6i at 26° from a. Depending on the polarisation, the reflectance runs from 26 to 53%, a contrast of 26 points by the unrounded values.", "Between 0.5 and 5 eV, a small sphere of it in water absorbs with its most prominent peak at 2.48 eV, where its cross-section for each volume is 28 μm² per μm³ and ε is −0.44 + 5.3i for the polarisation that absorbs most. By 5 eV that cross-section has risen further, to 35. The sphere's plasmon needs ε₁ near −3.5 and a small ε₂.", "From 0.55 eV to 0.82 eV the crystal is hyperbolic: ε₁ is negative for one polarisation and positive for another, and in both larger in size than ε₂. The loss matters least at 0.61 eV, where ε is −39 + 14i along b and 4.4 + 1.6i at 28° from a. Its lower end is set by the positive ε₁, and just beyond it ε is 2.5 + 2.5i at 27° from a. Its upper end is set by the negative ε₁, and just beyond it ε is −13 + 13i along b."]}, "run_times": {"this_property": ["r²SCAN+rVV10 single point with independent-particle optics (9 atoms, 400 k-points, 104 bands, k·p interpolation between the k-points): 32 s on 16 vCPUs (AMD EPYC)."]}}